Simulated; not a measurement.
{"formula": "Gd5Fe2B6", "space_group": "R-3m", "property": "relaxed structure and formation energy", "method": {"name": "r²SCAN", "program": "dft", "known_error": "On magnetic metals in our tests, it missed measured formation enthalpies by 0.08 eV per atom and volumes by 2% on average. Its competing phases and elements may have used one too. Put on one zero, their energies agreed within 0.13 meV per atom in nine of ten, but about one magnetic run in fifty ended in another state."}, "notes": ["A learned potential took the relaxation's first steps, and DFT finished it. No distortion of lower symmetry was looked for, except any that an order of spins or orbitals brings, so the crystal may be unstable against one.", "The hull is built from a list of measured and predicted phases of these elements, in the same method. Most of those were relaxed by a learned potential and then loosely by DFT, which in a few left the potential's cell as it was.", "In our tests the cohesive energies of 22 transition metals missed by 0.4 eV per atom on average, and a compound carries its elements' errors in proportion.", "The states at the Fermi level are averaged over about 0.1 eV.", "A label such as Gd1 counts that element's sites, in the structure's order.", "Our list of phases has no other structure of this formula, so none was compared.", "r²SCAN puts the magnetic metals Cr, Fe and Co too low in energy beside many of their compounds, so one that has been made can seem unstable, most of all where that element is among its competing phases. In our tests, the formation energies of CoSb, Co₂P, Zr₂Co, HfCo₂, FeGe, FeSi and Cr₃Si lay about 0.1 to 0.2 eV per atom above measured ones, but those of Pt's alloys with Cr or Fe (CrPt₃, FePt, FePt₃ and Fe₃Pt) lay about as far below.", "r²SCAN can give a metal moments that are too large, or that the real one lacks, and can choose the wrong order."], "structure": {"cell": {"a": 5.421, "c": 23.984}, "sites": [["Gd", "3a", 0, 0, 0], ["Gd", "6c", 0, 0, 0.2501], ["Gd", "6c", 0, 0, 0.4165], ["Fe", "6c", 0, 0, 0.1196], ["B", "18g", 0.333, 0, 0.5]], "relaxed_in": "r²SCAN", "before_relaxation": {"source": "a calculated one from the Open Quantum Materials Database", "space_group": "R-3m", "cell": {"a": 5.426, "c": 23.243}, "sites": [["Gd", "3a", 0, 0, 0], ["Gd", "6c", 0, 0, 0.2517], ["Gd", "6c", 0, 0, 0.4163], ["Fe", "6c", 0, 0, 0.1188], ["B", "18g", 0.3326, 0, 0.5]]}}, "values": {"formation_energy_eV_per_atom": -0.412, "energy_above_hull_meV_per_atom": 0, "cohesive_energy_eV_per_atom": 5.53, "band_gap_eV": 0.0, "states_at_fermi_level_per_eV_per_atom": 0.51, "unenhanced_sommerfeld_coefficient_mJ_per_K2_per_mol_of_atoms": 1.19, "density_g_per_cm3": 7.86, "volume_Å3_per_atom": 15.65, "magnetic_order": "ferrimagnetic", "kind_of_order_is_decided_in_this_method": true, "net_moment_μB_per_formula_unit": 35.3, "dimensions_of_bonding": 3, "is_polar": false, "nearest_neighbours_Å": {"B–B": 1.81, "Fe–B": 2.13, "Gd–B": 2.7, "Gd–Fe": 2.87}, "neighbours": {"Gd1": "2 Fe at 2.87 Å (180° apart) and 12 Gd at 3.71 Å", "Gd2": "6 B at 2.70 Å, 4 Fe (1 at 3.13 and 3 at 3.25 Å) and 6 Gd (3 at 3.13 and 3 at 3.71 Å)", "Gd3": "6 B at 2.70 Å, 6 Gd (3 at 3.13 and 3 at 3.71 Å) and 3 Fe at 3.25 Å", "Fe": "6 B at 2.13 Å and 8 Gd (1 at 2.87, 1 at 3.13 and 6 at 3.25 Å)", "B": "3 B at 1.81 Å, 2 Fe at 2.13 Å and 4 Gd at 2.70 Å"}, "shortest_distances_of_other_pairs_Å": {"Fe–Fe": 3.86}, "lowest_mixture_of_other_formulas": [{"formula": "Gd2B5", "space_group": "P2_1/c", "share_of_atoms": 0.646, "formation_energy_eV_per_atom": -0.624, "structure_is_from": "the Materials Project"}, {"formula": "Gd", "share_of_atoms": 0.2}, {"formula": "Fe", "share_of_atoms": 0.154}], "energy_above_that_mixture_meV_per_atom": -9}, "notes_on_the_results": {"notes": ["The formation energy is relative to ferromagnetic hcp Gd, ferromagnetic bcc Fe and α-rhombohedral B.", "The relaxed crystal is itself among the listed phases, one built by analogy with a form of Ce₅Fe₂B₆."]}, "run_times": {"relaxation_and_ground_state": ["r²SCAN single point, 6 runs (13 atoms, spin-polarised): from 1.7 min to 7.2 min (both of those: 196 k-points, light settings) on 4 vCPUs (AMD EPYC), summing to 27 min.", "r²SCAN single point (26 atoms, 98 k-points, spin-polarised, light settings): 40 s on 16 vCPUs (AMD EPYC).", "r²SCAN relaxation, 5 runs (spin-polarised): from 24 s (13 atoms, 196 k-points, 6 steps) to 72 s (26 atoms, 98 k-points, 10 steps) on 16 vCPUs (AMD EPYC), summing to 3.6 min.", "r²SCAN single point, 33 runs (13 atoms, spin-polarised, light settings): from 23 s to 1.8 min (both of those: 196 k-points) on 4 vCPUs (AMD EPYC), summing to 23 min.", "r²SCAN single point, 21 runs (spin-polarised): from 12 s (26 atoms, 98 k-points, light settings) to 82 s (26 atoms, 392 k-points) on 16 vCPUs, summing to 8.5 min.", "r²SCAN single point with band energies (13 atoms, 784 k-points, bands at 150 k-points, spin-polarised): 38 s on 16 vCPUs (AMD EPYC).", "Together these used 6.9 vCPU-hours."]}}